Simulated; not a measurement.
{"reaction": "GaCl2(NHiPr) → GaHCl2 + HN=CMe2", "what": "β-Hydride elimination from NHiPr in dichloro(isopropylamido)gallium, in the gas", "ligands": {"NHiPr": "isopropylamido"}, "about": "Each species is calculated as one uncharged molecule in vacuum, in its lowest form found, whatever its form in a real solid, liquid or vapour. Molecules are chosen to fill series, and some have never been made.", "series": ["β-Hydride elimination from NHiPr in MCl2(NHiPr), in the gas", "β-Hydride elimination from X in GaCl2X, in the gas"], "method": {"program": "The DFT code, in Gaussian basis sets, with all electrons and scalar relativity (X2C).", "structures": "Shapes, conformers and spins were searched with the learned potential OrbMol-v2. The lowest few of each spin were then relaxed in PBE0-D3(BJ), which also gave the harmonic vibrations. That used x2c-TZVPPall on C and H, and the energies' basis on other atoms.", "energies": "Single points on those structures, each with a search for lower electronic states, in x2c-TZVPPall (quadruple zeta from K on) with added diffuse functions, and with no counterpoise correction. Open shells are unrestricted, and so is a singlet where that lowers it. Each species has the spin that is lowest in ωB97M-V, which is the main method. ωB97M(2) is a double hybrid.", "CCSD(T)": "On restricted Hartree–Fock orbitals, in x2c-TZVPPall, plus MP2's change on going to x2c-QZVPPall with added diffuse functions. Hf to Hg instead have cc-pwCVTZ-PP and cc-pwCVQZ-PP, with core potentials. The valence is correlated, with any shells just under it, and the rest is frozen. It isn't extrapolated to a complete basis.", "thermal_terms": "An ideal gas at 1 bar, of rigid rotors with PBE0-D3(BJ)'s unscaled harmonic vibrations. The entropy of modes under about 100 cm⁻¹ is damped by Grimme's formula. Only one conformer counts, so entropies and free energies of floppy molecules are rough. All the methods share these terms, and the spin–orbit shift.", "charges_and_bond_orders": "Intrinsic charges and spin populations come from the DFT code's own form of intrinsic atomic orbitals, and bond orders are Wiberg–Mayer indices in similar orbitals.", "spin_orbit_coupling": "Only degenerate radicals' first-order lowering is counted, from their PBE0 orbitals, or for a free atom from the DFT code's built-in PBE atom."}, "check_against_measurements": "This kind of step is unchecked, as the check had no such case. On 16 measured enthalpies of reductive elimination (of H2, CH4, SiH4 or a halogen, mostly from groups 13 and 14), ωB97M-V is off by a mean of 11 kJ/mol (3.7%), and passes the marks that were set beforehand.", "check_of_the_search": "Of 139 random reactions that were searched again, with 2.5 times the effort and other random starts, 0 of 263 species and 2 of 32 saddles came out over 4 kJ/mol lower. The largest fall in a barrier was 41 kJ/mol (13%). The reaction enthalpies moved by a mean of 0.1 kJ/mol (0.04%). That leaves out 1 whose repeat hadn't ended.", "products_less_reactants": {"enthalpy_at_298_K_kJ_per_mol": {"ωB97M-V": 112.2, "PBE0-D3(BJ)": 120.8, "r²SCAN-D4": 114.3, "ωB97M(2)": 119.2, "CCSD(T)": 120.3}, "agreement": "The 5 values agree on its sign. They span 9 kJ/mol, or 8% of ωB97M-V's.", "its_parts_kJ_per_mol": {"ωB97M-V electronic energy": 129.7, "spin–orbit shift": 0.0, "PBE0-D3(BJ) zero-point energy": -18.2, "heating to 298 K": 0.6}, "PBE0-D3(BJ)_entropy_at_298_K_J_per_mol_K": 171, "ωB97M-V_Gibbs_energy_at_1_bar_kJ_per_mol": {"298 K": 61, "500 K": 24, "700 K": -13}, "D3(BJ)_dispersion's_part_of_PBE0's_value_kJ_per_mol": 10.9}, "barrier": {"path": "One step, in the reactant's spin, in which a hydrogen moves from the ligand's β carbon to the centre, through a four-membered ring. No other mechanism was searched, and one may be faster.", "search": "It's the lowest found in 16 tries with the learned potential OrbMol-v2, refined in PBE0-D3(BJ). Only the potential's own saddle, which lies close by, was followed downhill to both sides.", "check_against_measurements": "This reaction counts as unchecked, as the check had too few cases like it. A check on 9 measured activation energies (of β-hydride elimination from alkyls of B, Al and Ga, and of the decay of SiH4, Si2H6 and GeH4) missed its marks, as only 5 gave a saddle in PBE0. With ωB97M-V added for such saddles, 9 of the same cases give one, and ωB97M-V is off by a mean of 10 kJ/mol (6.3%), and most on Si2H6, whose saddle lies under its products. Its changes between like molecules are 83% off, and too few are clear for a verdict.", "from_the_separate_reactants_to_the_saddle_without_tunnelling": {"enthalpy_at_298_K_kJ_per_mol": {"ωB97M-V": 144.7, "PBE0-D3(BJ)": 140.1, "r²SCAN-D4": 129.3, "ωB97M(2)": 148.0, "CCSD(T)": 148.3}, "agreement": "The 5 values agree on its sign. They span 19 kJ/mol, or 13% of ωB97M-V's.", "its_parts_kJ_per_mol": {"ωB97M-V electronic energy": 160.2, "spin–orbit shift": 0.0, "PBE0-D3(BJ) zero-point energy": -13.4, "heating to 298 K": -2.0}, "PBE0-D3(BJ)_entropy_at_298_K_J_per_mol_K": -12, "ωB97M-V_Gibbs_energy_at_1_bar_kJ_per_mol": {"298 K": 148, "500 K": 150, "700 K": 150}, "D3(BJ)_dispersion's_part_of_PBE0's_value_kJ_per_mol": -3.9}, "saddle_in_PBE0-D3(BJ)": {"imaginary_wavenumber_cm⁻¹": 728, "breaking": [{"bond": "C–H", "length_Å": 1.639, "order": 0.31}, {"bond": "Ga–N", "length_Å": 1.954, "order": 0.56}], "forming": [{"bond": "Ga–H", "length_Å": 1.694, "order": 0.46}], "moving_hydrogen's_intrinsic_charge_e": -0.13, "centre's_intrinsic_charge_e": 0.78, "atoms_Å": "Ga 0.000 0.000 0.000; Cl -1.680 0.292 -1.288; Cl 0.612 1.475 1.408; C 2.457 -1.757 0.626; C 1.183 -1.950 -0.139; C 1.243 -2.860 -1.324; N 0.032 -1.862 0.593; H 2.347 -0.990 1.391; H 2.664 -2.706 1.133; H 3.292 -1.515 -0.029; H 1.303 -0.528 -0.945; H 2.135 -2.691 -1.923; H 0.357 -2.756 -1.949; H 1.275 -3.885 -0.939; H -0.732 -2.330 0.116"}}, "rates": {"method": "Transition-state theory for this one path, with no tunnelling or recrossing. It's capped where the step or its reverse would outrun the collisions of hard spheres 5 Å across. It's the forward rate alone, in the high-pressure limit, so a small molecule at a reactor's pressure can be far slower, and a surface far faster. The rates aren't checked against measurements, and an error of 10 kJ/mol changes one 8-fold at 300 °C. The methods share their entropies, whose error can be tenfold too, and isn't in the spread.", "200 °C": {"log10_of_the_rate_per_s": {"ωB97M-V": -3.5, "PBE0-D3(BJ)": -3.0, "r²SCAN-D4": -1.8, "ωB97M(2)": -3.9, "CCSD(T)": -3.9}, "spread_across_methods_in_powers_of_ten": 2.1, "in_ωB97M-V": {"set_by": "the saddle", "ΔH_kJ_per_mol": 144, "log10_of_the_prefactor_of_exp(−ΔH/RT)_per_s": 12.4}}, "300 °C": {"log10_of_the_rate_per_s": {"ωB97M-V": -0.6, "PBE0-D3(BJ)": -0.2, "r²SCAN-D4": 0.8, "ωB97M(2)": -0.9, "CCSD(T)": -0.9}, "spread_across_methods_in_powers_of_ten": 1.7, "in_ωB97M-V": {"set_by": "the saddle", "ΔH_kJ_per_mol": 144, "log10_of_the_prefactor_of_exp(−ΔH/RT)_per_s": 12.5}}, "400 °C": {"log10_of_the_rate_per_s": {"ωB97M-V": 1.5, "PBE0-D3(BJ)": 1.8, "r²SCAN-D4": 2.7, "ωB97M(2)": 1.2, "CCSD(T)": 1.2}, "spread_across_methods_in_powers_of_ten": 1.5, "in_ωB97M-V": {"set_by": "the saddle", "ΔH_kJ_per_mol": 144, "log10_of_the_prefactor_of_exp(−ΔH/RT)_per_s": 12.6}}}, "species": [{"species": "GaCl2(NHiPr)", "name": "dichloro(isopropylamido)gallium", "formula": "C3H8Cl2GaN", "spin": "singlet", "starts_relaxed": {"by the learned potential": 32, "by DFT, until clearly higher": 3}, "in_PBE0-D3(BJ)": {"bonds_to_the_centre": [{"ligand": "Cl", "count": 2, "distances_Å": {"Ga–Cl": 2.119}, "bond_order": 0.96, "relaxed_force_constant_N_per_m": 251, "ligand's_intrinsic_charge_e": -0.32}, {"ligand": "NHiPr", "count": 1, "distances_Å": {"Ga–N": 1.78}, "bond_order": 1.03, "relaxed_force_constant_N_per_m": 420, "ligand's_intrinsic_charge_e": -0.25}], "angles_degrees": {"Cl–Ga–Cl": [119], "Cl–Ga–N": [120, 121]}, "centre's_charge_e": {"intrinsic": 0.88, "Bader": 1.63}, "dipole_moment_D": 2.9, "highest_filled_level_eV": -7.35, "orbital_gap_eV": 6.17, "zero_point_energy_kJ_per_mol": 297.1, "entropy_at_298_K_J_per_mol_K": 425, "strongest_harmonic_infrared_bands_[cm⁻¹,km/mol]": [[451, 129], [1154, 54], [1196, 93], [1433, 49], [3135, 47]], "atoms_Å": "Ga 0.000 0.000 0.000; Cl -0.047 -1.857 1.020; Cl -1.629 0.520 -1.248; C 3.843 0.943 0.226; C 2.559 0.873 1.039; C 2.581 1.859 2.198; N 1.399 1.085 0.188; H 3.831 0.210 -0.581; H 3.959 1.936 -0.218; H 4.715 0.756 0.855; H 2.468 -0.137 1.451; H 3.439 1.679 2.850; H 2.651 2.885 1.826; H 1.671 1.776 2.794; H 1.386 1.976 -0.284"}}, {"species": "GaHCl2", "name": "dichlorohydridogallium", "formula": "HCl2Ga", "spin": "singlet", "starts_relaxed": {"by the learned potential": 16, "by DFT, until clearly higher": 3}, "in_PBE0-D3(BJ)": {"bonds_to_the_centre": [{"ligand": "H", "count": 1, "distances_Å": {"Ga–H": 1.528}, "bond_order": 0.89, "relaxed_force_constant_N_per_m": 253, "ligand's_intrinsic_charge_e": -0.14}, {"ligand": "Cl", "count": 2, "distances_Å": {"Ga–Cl": 2.119}, "bond_order": 1.0, "relaxed_force_constant_N_per_m": 253, "ligand's_intrinsic_charge_e": -0.31}], "angles_degrees": {"Cl–Ga–Cl": [115], "Cl–Ga–H": [122]}, "centre's_charge_e": {"intrinsic": 0.76, "Bader": 1.45}, "dipole_moment_D": 1.77, "highest_filled_level_eV": -9.17, "orbital_gap_eV": 7.42, "zero_point_energy_kJ_per_mol": 24.7, "entropy_at_298_K_J_per_mol_K": 300, "strongest_harmonic_infrared_bands_[cm⁻¹,km/mol]": [[135, 7], [412, 23], [440, 158], [607, 68], [2084, 72]], "atoms_Å": "Ga 0.000 0.000 0.000; H 0.403 -0.931 -1.143; Cl -0.056 2.107 -0.217; Cl -0.547 -0.722 1.916"}}, {"species": "HN=CMe2", "name": "2-propanimine", "formula": "C3H7N", "smiles": "CC(C)=N", "spin": "singlet"}], "run_times": ["search over shapes, conformers and spins, with the learned potential OrbMol-v2, 3 runs (4 to 15 atoms): 16 to 135 s each on 4 vCPUs (AMD EPYC, Intel Xeon).", "PBE0-D3(BJ) relaxations and vibrations, in the DFT code (15 atoms): 255 s on 8 vCPUs (AMD EPYC).", "single points in four functionals, with PBE0's charges and bond orders, in the DFT code, 2 runs (15 atoms): 100 to 108 s each on 8 vCPUs (AMD EPYC, Intel Xeon).", "PBE0-D3(BJ) relaxations and vibrations, in the DFT code, 2 runs (4 to 11 atoms): 34 to 82 s each on 4 vCPUs (AMD EPYC).", "single points in four functionals, with PBE0's charges and bond orders, in the DFT code, 2 runs (4 to 11 atoms): 36 to 56 s each on 4 vCPUs (AMD EPYC).", "CCSD(T) in a triple-zeta basis, and MP2 in a quadruple-zeta one, in the DFT code, 2 runs (15 atoms): 265 to 287 s each on 16 vCPUs (AMD EPYC).", "CCSD(T) in a triple-zeta basis, and MP2 in a quadruple-zeta one, in the DFT code, 2 runs (4 to 11 atoms): 11 to 25 s each on 8 vCPUs (AMD EPYC).", "search for the saddle point, with the learned potential OrbMol-v2 (15 atoms): 278 s on 4 vCPUs (Intel Xeon).", "PBE0-D3(BJ) saddle search and vibrations, in the DFT code (15 atoms): 120 s on 8 vCPUs (AMD EPYC)."]}